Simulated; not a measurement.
{"formula": "Ba2PuZrO6", "space_group": "Fm-3m", "property": "magnetic ground state among collinear orders", "method": {"name": "r²SCAN", "program": "dft", "known_error": "On compounds of Ce, Yb and the actinides in our tests, it told rightly whether a magnet has a net moment or is an antiferromagnet in 29 of 41, and gave moments to 30 of 43 that have no magnetic order."}, "notes": ["The moments are spins alone, and a site's is that within a sphere whose radius is about 0.4 of its atom's shortest bond.", "The values with spin–orbit coupling rest on a further run, with no atom moved and the spins started along c. All the others leave it out. A small change in an actinide's spin doesn't show that the coupling matters little.", "A partly filled 5f shell has several states in r²SCAN, and a calculation can end in one that is up to 0.1 eV per atom above the lowest, with another gap and another ranking of the magnetic orders.", "The moments on plutonium are the spins alone, without the orbital moment, which opposes the spin and is usually as large or larger. The real moments on plutonium, and their order, may be quite different, or they may vanish.", "r²SCAN puts the filled 5f levels of plutonium too high and the empty ones too low, so the real gap may be much wider than r²SCAN's, as it was by 1.5 to 2 eV in our tests of three dioxides.", "With spin–orbit coupling a gap in r²SCAN is usually too narrow, so it needn't be nearer the real one than the gap without."], "caution": "Some of these results are doubtful; see the notes after them.", "values": {"magnetic_order": "antiferromagnetic", "kind_of_order_is_decided_in_this_method": true, "net_moment_μB_per_formula_unit": 0.0, "site_moments_μB": {"Pu": [3.58, -3.58], "O": [0.03, -0.03]}, "with_spin_orbit": {"sizes_of_spin_moments_μB": {"Pu": 3.35}}, "without_it_on_the_same_k_points": {"sizes_of_spin_moments_μB": {"Pu": 3.58}}, "list_of_orders": [{"order": "the ground state's order (spins opposed in half of the Pu–Pu pairs at 6.08 Å)", "energy_meV_per_magnetic_atom": -3.2}, {"order": "spins opposed in 2/3 of the Pu–Pu pairs at 6.08 Å", "energy_meV_per_magnetic_atom": -0.2}, {"order": "parallel spins", "energy_meV_per_magnetic_atom": 0}]}, "structure": {"cell": {"a": 8.597}, "sites": [["Ba", "8c", 0.25, 0.25, 0.25], ["Pu", "4a", 0, 0, 0], ["Zr", "4b", 0.5, 0.5, 0.5], ["O", "24e", 0.2562, 0, 0]], "relaxed_in": "r²SCAN", "starting_structure": "a calculated one from the Open Quantum Materials Database"}, "ground_state": {"method": "r²SCAN", "program": "dft", "energy_above_hull_meV_per_atom": 28}, "notes_on_the_results": {"notes": ["By their coarse meshes of k-points, the list's energies can be several meV off.", "Spins are opposed in half of the Pu–Pu pairs at 6.08 Å and in all at 8.60 Å. The spins form alternating (111) layers, 5.0 Å apart. With its spins parallel, the net moment is 4.00 μB per formula unit, which counts the spin outside the spheres too.", "This is the lowest state found from three collinear starts. The list's distances and energies, per Pu, are from rougher runs with fewer k-points, on the structure relaxed from parallel spins. With the full k-points, and relaxed only where that promised a gain, this state lies 3.3 meV per Pu below parallel spins. Relaxing this order promised next to no gain, so its structure is the one to which the parallel start relaxed."]}}